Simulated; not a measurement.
{"formula": "Cu2HgSiSe4", "space_group": "Pmn2_1", "property": "point defect", "of": {"defect": "Cu on Hg's site"}, "method": {"name": "r²SCAN supercell at one k-point, searched from several starting structures in PBEsol, corrected for its size, and set against HSE06's band edges", "program": "VASP 6.6.1, with our DFT code for the band edges and the permittivity, and pydefect 0.10.1 for the correction", "known_error": "This sort of defect wasn't checked systematically, but donors' levels deeper than 0.1 eV were 0.4 eV from measured ones on average, and anion vacancies' 0.6 eV; formation energies were 0.5 eV off for Schottky and Frenkel pairs, nearly all in halides, and a like calculation of neutral oxygen vacancies was 0.8 eV off."}, "notes": ["Charges from +1 to −3 were calculated, in a supercell of 48 atoms whose images lie 9.5 Å apart. There, at one mean-value k-point, away from Γ, VASP relaxed 13 defect structures with PBEsol, and then, with r²SCAN, the best at each charge that the defect held. A relaxation stops, often at its first step in the second functional, once it is predicted to gain under 4 meV more in the first or 8 meV in the second, and that gain is counted. One that runs out of steps may have up to 50 meV left. The size correction (after Kumagai and Oba) uses a static permittivity of 11.8 to 17.4 by axis, from our DFT code's perturbation theory with r²SCAN. That functional gives this crystal a direct gap of only 0.30 eV, so the permittivity is a rough one, from a coarse k-mesh that avoids the points of high symmetry.", "Where Cu has a partly filled d or f shell, its levels are less sure, since r²SCAN misplaces such a shell.", "The remaining notes are on the crystal's structure and ground state.", "The ground state's two gaps alone don't show whether spin–orbit coupling has inverted the bands.", "r²SCAN puts Cu's and Ag's filled d levels too high, so such a compound's gap is typically 0.6 to 1.1 eV too narrow, and can close."], "caution": "Some of these results are doubtful; see the notes after them.", "structure": {"cell": {"a": 8.035, "b": 6.81, "c": 6.589}, "sites": [["Cu", "4b", 0.2517, 0.1738, 0], ["Hg", "2a", 0, 0.6493, 0.002], ["Si", "2a", 0, 0.3214, 0.4939], ["Se", "2a", 0, 0.2886, 0.8426], ["Se", "2a", 0, 0.6492, 0.4066], ["Se", "4b", 0.2268, 0.1574, 0.3642]], "relaxed_in": "r²SCAN", "starting_structure": "a calculated one from the Materials Project"}, "values": {"host_band_gap_eV": 1.05, "stable_charges": [0, -1], "further_charges_may_be_stable": true, "transition_levels": [{"charges": "0/-1", "above_valence_band_eV": null, "below_conduction_band_eV": null}], "formation_energy_with_fermi_level_at_valence_band_top_eV": {"0": null, "-1": 0.79}, "formation_energy_with_fermi_level_in_mid_gap_eV": null, "growth_for_these_energies": {"favours_the_defect": "most", "chemical_potentials_from_elements_at_0_K_eV": {"Cu": -0.06, "Hg": 0.0}, "in_equilibrium_with": ["solid Cu₃SiSe₄ from OQMD"]}, "opposite_growth": {"chemical_potentials_from_elements_at_0_K_eV": {"Cu": -0.09, "Hg": 0.0}, "in_equilibrium_with": ["elemental Hg", "solid Hg₂SiSe₄ (structure by analogy)"], "adds_to_formation_energy_eV": 0.03}, "unpaired_electrons": {"0": 1, "-1": 0}}, "ground_state": {"method": "r²SCAN", "program": "our DFT code", "energy_above_hull_meV_per_atom": 0, "magnetic_order": "none"}, "notes_on_the_results": {"notes": ["Aligned by the mean electrostatic potential, HSE06's valence-band top lies 0.58 eV below r²SCAN's, and its conduction-band bottom 0.16 eV above r²SCAN's, whose gap is 0.31 eV with the supercell's settings. These values leave out spin–orbit coupling, which narrows the ground state's gap by 0.02 eV. Unless it is said below, a deep level stays put while those edges move, so its depth changes by that edge's shift.", "It isn't clear whether one of its orbitals shifts with a band edge from r²SCAN to HSE06, which leaves its acceptor level (between 0.04 and 0.56 eV above the valence-band top) unsettled.", "At a charge of −1, it has 4 Se at 2.44 to 2.52 Å, where Hg had 4 Se at 2.67 to 2.72 Å. At a charge of 0, with one unpaired electron and 46% of the atoms' spin on six Cu and one Se, it has 4 Se at 2.43 to 2.51 Å, where Hg had 4 Se at 2.67 to 2.72 Å.", "At a charge of −1 the defect can capture a hole from the valence-band top, which frees 0.56 eV. Its luminescence isn't settled, since its level (0/−1) turns on whether one of its orbitals moves with a band edge, which is in doubt, so these numbers are only for information. The atoms then move, by 0.8 amu^½ Å in mass-weighted distance, and give 0.06 eV to phonons, so the emission peaks at 0.51 eV. Of that relaxation, 0.04 eV is the correction for the cell's size, mostly for the ions' polarisation beyond it. The motion and its forces are only those within the cell. They relax too little within the cell for the phonons' energy to be told from noise, but by a classical estimate the band is 0.13 eV wide at half its height at 300 K. As it came, that energy is 22 meV, for a Huang–Rhys factor of 2.7, which is only for information. The two states' parabolas cross 1.1 eV up, which is the classical barrier to capture without light. Any error in HSE06's gap passes into these energies.", "These numbers aren't settled, and are only for information. With the Fermi level at the valence-band top, the formation energy came out at 0.23 eV at a charge of 0. Counted from the valence-band top, the runs put the level (0/−1) at 0.56 eV. In mid-gap the formation energy came out at 0.23 eV.", "With the Fermi level less than 0.26 eV below the conduction-band bottom its energy is below zero, so it would form until it had pushed the Fermi level back.", "Places off the site weren't searched at a charge of −1, and so small an ion may lie lower at one. Only the nearest neighbours are listed, so longer bonds may be left out."]}, "run_times": {"this_property": ["Our DFT code, HSE06 single point with band energies (16 atoms, 54 k-points, bands at 1 k-point): 3.5 min on 16 vCPUs (AMD EPYC).", "Our DFT code, r²SCAN single point with band energies (16 atoms, 54 k-points, bands at 4 k-points): 27 s on 4 vCPUs (AMD EPYC).", "Our DFT code, r²SCAN DFPT permittivity and Born charges with their ground state (16 atoms, 36 k-points): 6.0 min on 16 vCPUs (AMD EPYC).", "Our DFT code, r²SCAN DFPT Γ-point phonons with their ground state (16 atoms, 36 k-points): 62 min on 16 vCPUs (AMD EPYC).", "pydefect, finite-size charge corrections, 16 runs: 2 s each on 4 vCPUs, summing to 32 s.", "Its runs, timed or not, include those on the perfect crystal, and any on an element, but not those behind its hull of competing phases."]}}